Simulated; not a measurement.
{"material": "amorphous Al₆₆La₃₄ oxide", "family": "amorphous high-κ oxides", "design": {"base": "Al", "second": "La", "second_percent": 34, "third": null, "third_percent": 0, "fourth": null, "fourth_percent": 0, "nitrogen": 0}, "nominal_atomic_percent": {"Al": 26.4, "La": 13.6, "O": 60.0}, "method": "One cell of this glass, which learned potentials quenched from the melt and DFT then relaxed. One cell's values scatter about the glass's. Springs kept the hot anions from pairing. So fast a quench leaves more disorder than a real glass has, and the composition may really crystallise or unmix. VASP then calculated the cells in r²SCAN+rVV10 at one k-point, without spin. A cell counts as relaxed if no force is over 0.15 eV/Å. A learned potential proposes how the ions follow a strain or a field, and directions in which it slides are pinned. That can leave one cell's modulus a fifth too high. The moduli are Voigt's averages, an upper bound. Neighbours are counted within 1.32 times the cation's usual distance to its three nearest anions, and their means are over the cations. The mean bond length averages each kind of bond's median. The formation energy is from the elements' crystals and molecules, whose runs had their own cutoff and k-meshes, with no correction. The electrons' responses are plain r²SCAN's. The spectrum is of independent electrons on a finer mesh, with the empty bands raised by HSE06's shift. Tauc's line is fitted where α is 30,000 to 200,000 per cm, and no gap is given where it ends well below the cells' lowest transitions. The index is at 633 nm, from ε∞ in a finite field, with that spectrum's dispersion.", "check_against_measurements": {"summary": "Against measurements on dense films and bulk glasses of oxides and oxynitrides, this method's mean error, and its root-mean-square error in a change, were: density 1% low and 5% (45 cases); Young's modulus 18% low and 21% (29 cases); index 1% high and 3% (34 cases); dielectric constant κ 3% low and 37% (76 cases); Tauc gap 13% low and 23% (31 cases, and 1 with no value). Over amorphous materials of all sorts, they were 1% high and 2% for 50 bond lengths, and 1% high and 13% for 53 coordination numbers. No formation energy or thermal conductivity was compared.", "properties": {"density": {"bar": "met", "least_change_taken_as_resolved": "12%"}, "Young's modulus": {"bar": "missed, with an error in a change of 21% (23% among films), against a bar of 11% and 64% for predicting no change", "least_change_taken_as_resolved": "26%"}, "refractive index": {"bar": "missed, with an error in a change of 4.1% among films, against a bar of 3.5% and 19% for predicting no change", "least_change_taken_as_resolved": "7%"}, "dielectric constant κ": {"bar": "missed, with an error in a change of 37% (45% among films), against a bar of 15% and 90% for predicting no change", "least_change_taken_as_resolved": "57%"}, "Tauc gap": {"bar": "missed, with an error in a change of 23%, against a bar of 9% and 39% for predicting no change", "least_change_taken_as_resolved": "26%"}, "mean bond length": {"bar": "missed, with an error in a change of 2.7% among films, against a bar of 2% and 22% for predicting no change", "least_change_taken_as_resolved": "4%"}, "mean coordination number": {"bar": "missed, with an error in a change of 13% (15% among films), against a bar of 10% and 69% for predicting no change", "least_change_taken_as_resolved": "17%"}}}, "atoms_in_the_cell": {"Al": 26, "La": 14, "O": 60}, "density_g_per_cm3": 4.761, "youngs_modulus_gpa": 116.88, "mean_coordination": 5.65, "mean_bond_length_angstrom": 2.16, "formation_energy_ev_per_atom": -3.459, "bulk_modulus_gpa": 113.91, "shear_modulus_gpa": 43.973, "failures": [], "structure_from_the_learned_potential": {"cubic_cell_side_angstrom": 10.804, "positions_angstrom": {"Al": [[0.312, 0.896, 2.943], [7.034, 8.14, 10.006], [10.59, 6.569, 2.895], [7.937, 3.857, 1.282], [0.136, 4.158, 0.85], [9.762, 9.074, 1.995], [5.424, 2.992, 10.636], [9.188, 10.358, 9.705], [7.298, 5.559, 9.601], [2.88, 6.257, 1.482], [2.956, 3.093, 6.529], [0.304, 7.552, 7.695], [3.996, 0.773, 1.971], [10.036, 6.947, 10.42], [5.055, 4.208, 7.891], [3.048, 6.308, 6.707], [2.44, 2.558, 0.963], [9.358, 4.462, 3.962], [4.631, 6.719, 4.009], [10.105, 2.038, 10.109], [8.522, 1.65, 4.577], [4.778, 8.841, 1.076], [7.453, 9.883, 7.499], [2.76, 0.649, 4.781], [4.249, 7.238, 9.235], [2.573, 9.296, 7.124]], "La": [[7.5, 2.415, 8.027], [5.691, 3.474, 3.854], [2.019, 4.171, 3.657], [0.256, 0.742, 7.312], [2.231, 4.565, 9.463], [2.165, 8.686, 3.688], [7.37, 6.199, 6.442], [4.651, 0.172, 8.787], [7.545, 0.532, 1.457], [10.403, 4.477, 7.055], [1.698, 9.698, 10.612], [7.309, 6.865, 2.506], [9.482, 8.97, 5.296], [5.794, 10.099, 4.7]], "O": [[10.713, 8.3, 3.515], [3.113, 4.704, 5.838], [4.243, 8.915, 10.118], [2.286, 10.478, 8.384], [9.659, 7.01, 6.852], [9.82, 2.5, 8.373], [8.282, 9.266, 3.041], [9.043, 0.496, 5.776], [3.176, 8.216, 1.619], [3.406, 7.206, 5.172], [6.1, 5.888, 4.475], [8.194, 4.862, 8.202], [4.067, 5.638, 8.076], [6.06, 6.903, 9.107], [0.009, 0.349, 9.751], [6.341, 8.096, 0.794], [4.016, 2.81, 7.873], [9.929, 7.347, 1.372], [3.31, 6.373, 10.528], [5.318, 10.517, 1.512], [3.708, 3.175, 10.609], [1.046, 0.363, 4.534], [0.136, 4.506, 4.868], [6.036, 4.16, 9.402], [6.154, 4.048, 6.567], [9.098, 6.307, 4.067], [8.482, 1.126, 10.128], [1.361, 2.837, 7.154], [0.36, 10.238, 1.906], [6.346, 0.37, 7.026], [3.96, 2.485, 2.344], [9.161, 9.971, 7.974], [5.305, 8.223, 3.361], [2.867, 0.753, 0.633], [9.423, 1.355, 3.09], [8.696, 3.3, 5.27], [0.915, 2.793, 10.602], [10.37, 4.801, 2.421], [0.002, 5.377, 10.327], [3.351, 2.221, 5.082], [7.466, 5.346, 0.55], [9.388, 3.183, 0.567], [1.991, 4.524, 1.207], [4.085, 5.648, 2.709], [7.205, 8.697, 6.185], [0.933, 8.854, 6.613], [3.416, 10.23, 5.904], [1.409, 6.158, 7.502], [3.577, 10.719, 3.429], [6.828, 1.34, 3.981], [1.271, 2.241, 2.388], [5.937, 1.574, 9.765], [0.255, 8.011, 9.415], [8.427, 7.091, 9.748], [6.503, 2.824, 1.236], [3.456, 7.936, 7.735], [6.9, 9.626, 9.148], [1.574, 6.519, 2.776], [7.835, 4.216, 2.988], [8.93, 9.534, 0.416]]}}, "structure_relaxed_by_dft": {"cubic_cell_side_angstrom": 10.794, "positions_angstrom": {"Al": [[0.314, 0.898, 2.946], [7.011, 8.132, 9.987], [10.573, 6.556, 2.904], [7.938, 3.842, 1.302], [0.124, 4.142, 0.847], [9.758, 9.069, 2.005], [5.421, 2.999, 10.623], [9.227, 10.327, 9.692], [7.306, 5.552, 9.597], [2.853, 6.246, 1.485], [2.98, 3.101, 6.509], [0.307, 7.547, 7.689], [4.011, 0.786, 1.971], [10.021, 6.934, 10.413], [5.054, 4.22, 7.893], [3.06, 6.31, 6.702], [2.445, 2.559, 0.968], [9.333, 4.459, 3.966], [4.616, 6.733, 3.973], [10.104, 2.024, 10.089], [8.505, 1.636, 4.576], [4.797, 8.794, 1.225], [7.445, 9.885, 7.473], [2.774, 0.663, 4.774], [4.243, 7.234, 9.259], [2.583, 9.287, 7.107]], "La": [[7.494, 2.407, 7.995], [5.649, 3.492, 3.882], [2.009, 4.167, 3.655], [0.262, 0.744, 7.287], [2.233, 4.55, 9.452], [2.149, 8.686, 3.703], [7.346, 6.217, 6.45], [4.658, 0.136, 8.819], [7.549, 0.545, 1.417], [10.397, 4.473, 7.042], [1.737, 9.666, 10.614], [7.328, 6.855, 2.486], [9.465, 8.927, 5.3], [5.793, 10.113, 4.677]], "O": [[10.695, 8.288, 3.518], [3.14, 4.714, 5.812], [4.248, 8.891, 10.179], [2.297, 10.471, 8.362], [9.645, 7.012, 6.859], [9.825, 2.498, 8.351], [8.267, 9.256, 3.046], [9.004, 0.469, 5.78], [3.115, 8.196, 1.619], [3.433, 7.232, 5.181], [6.097, 5.953, 4.463], [8.193, 4.858, 8.188], [4.064, 5.646, 8.077], [6.048, 6.879, 9.106], [0.036, 0.344, 9.74], [6.351, 8.08, 0.792], [3.989, 2.845, 7.894], [9.928, 7.342, 1.373], [3.288, 6.361, 10.527], [5.339, 10.512, 1.554], [3.71, 3.198, 10.618], [1.049, 0.392, 4.549], [0.128, 4.532, 4.849], [6.047, 4.162, 9.395], [6.129, 4.048, 6.542], [9.084, 6.31, 4.08], [8.485, 1.103, 10.073], [1.364, 2.829, 7.076], [0.379, 10.219, 1.923], [6.328, 0.38, 7.004], [3.944, 2.496, 2.358], [9.154, 9.935, 7.967], [5.221, 8.228, 3.209], [2.887, 0.758, 0.622], [9.409, 1.344, 3.088], [8.707, 3.281, 5.277], [0.917, 2.786, 10.588], [10.32, 4.801, 2.404], [10.774, 5.356, 10.304], [3.417, 2.217, 5.078], [7.502, 5.334, 0.551], [9.379, 3.136, 0.581], [1.967, 4.529, 1.207], [4.067, 5.628, 2.709], [7.17, 8.695, 6.161], [0.949, 8.833, 6.59], [3.42, 10.208, 5.874], [1.411, 6.153, 7.477], [3.556, 10.709, 3.409], [6.804, 1.348, 4.0], [1.26, 2.248, 2.38], [5.935, 1.581, 9.753], [0.255, 8.005, 9.41], [8.415, 7.097, 9.738], [6.498, 2.822, 1.23], [3.456, 7.938, 7.755], [6.856, 9.599, 9.103], [1.561, 6.5, 2.8], [7.809, 4.201, 3.01], [8.938, 9.537, 0.426]]}}, "run_times": ["melt and quench on the learned potential PET-MAD-S 1.6 (with VASP's single points, to correct its pressure), 6 runs (100 atoms): 3,684 to 6,560 s each on 4 vCPUs (AMD EPYC, Intel Xeon).", "r²SCAN+rVV10 relaxation in VASP, 6 runs (100 atoms): 450 to 1,632 s each on 16 vCPUs (AMD EPYC).", "r²SCAN response to a field in VASP, 4 runs (100 atoms): 1,449 to 2,441 s each on 16 vCPUs (AMD EPYC).", "r²SCAN+rVV10 force constants in VASP, 4 runs (100 atoms): 585 to 1,030 s each on 16 vCPUs (AMD EPYC).", "r²SCAN+rVV10 elastic constants in VASP, 6 runs (100 atoms): 993 to 2,954 s each on 16 vCPUs (AMD EPYC, Intel Xeon).", "HSE06 levels in VASP, 4 runs (100 atoms): 184 to 316 s each on 16 vCPUs (AMD EPYC).", "r²SCAN optical spectrum in VASP, 4 runs (100 atoms): 812 to 1,065 s each on 16 vCPUs (AMD EPYC, Intel Xeon)."]}